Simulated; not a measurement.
{"formula": "Hf2VTe4", "space_group": "C2/m", "property": "altermagnetism and spin splitting", "method": {"name": "r²SCAN+rVV10", "program": "dft", "known_error": "Its classing of a given order agreed with a second analysis for all 137 antiferromagnets in our tests, so it is as sure as the calculated order and structure."}, "notes": ["The values leave out spin–orbit coupling.", "The remaining notes are on the crystal's structure and ground state.", "r²SCAN+rVV10 can give a metal moments that are too large, or that the real one lacks, and can choose the wrong order."], "caution": "The crystal's structure or ground state is in some doubt; see the notes after the results.", "values": {"is_altermagnet": false, "largest_spin_moment_within_a_sphere_μB": 2.32}, "structure": {"cell": {"a": 14.874, "b": 3.884, "c": 6.968, "beta": 116.98}, "sites": [["Hf", "4i", 0.2516, 0, 0.2905], ["V", "2a", 0, 0, 0], ["Te", "4i", 0.1053, 0, 0.4451], ["Te", "4i", 0.3714, 0, 0.0392]], "relaxed_in": "r²SCAN+rVV10", "starting_structure": "a calculated one from the Alexandria database"}, "ground_state": {"method": "r²SCAN+rVV10", "program": "dft", "energy_above_hull_meV_per_atom": 6, "magnetic_order": "antiferromagnetic"}, "notes_on_the_results": {"notes": ["In the calculated order, spins are opposed in all of the V–V pairs at 3.88 Å. The real crystal's pattern can be another.", "It isn't an altermagnet, since a translation takes one spin's atoms to the other's, which makes the two spins' bands the same at every k-point. None of the orders that were searched is one.", "The remaining notes are on the crystal's structure and ground state.", "In its magnetic order, a distortion shifts atoms by up to 0.02 Å, which is averaged out in the structure that is given."]}}